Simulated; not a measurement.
{"formula": "MoO3", "space_group": "Pc", "property": "infrared spectrum", "method": {"name": "r²SCAN+rVV10, from the harmonic vibrations at Γ and the Born charges, with the response to a field in r²SCAN", "program": "dft", "known_error": "In our tests of r²SCAN on 200 measured infrared and Raman lines of 41 crystals, half of the frequencies were within 1.6% and nine in ten within 7%, soft ones worst, but no intensity was compared with a measurement."}, "notes": ["By symmetry, the optical modes are 22A′ + 23A″, seen in both Raman and infrared spectra.", "Only a few kinds of bond are examined in naming a mode's motion, so it may also stretch others.", "The lines are at their harmonic, transverse frequencies. Stability away from Γ wasn't calculated. Intensities are areas, averaged over directions and for a mole of the formula as it's written. A relative one has the largest as 100. Brackets give the direction of the field that is absorbed. Only the main shares of the kinetic energy are given.", "The remaining notes are on the crystal's structure and ground state.", "The gap in r²SCAN+rVV10 is typically 20 to 30% too narrow, by our tests."], "caution": "Some of these results are doubtful; see the notes after them.", "values": {"infrared_active_lines": 45, "strongest_line_cm-1": 601, "its_intensity_km_per_mol": 2067, "total_intensity_km_per_mol": 7534, "highest_polar_longitudinal_frequency_cm-1": 1022, "lines": [{"frequency_cm-1": 46, "symmetry": "A″ (∥ b)", "relative_intensity": 0, "raman_active": true, "kinetic_energy": "Mo 70%, O 30%"}, {"frequency_cm-1": 59, "symmetry": "A′ (⊥ b)", "relative_intensity": 0, "raman_active": true, "kinetic_energy": "Mo 51%, O 49%"}, {"frequency_cm-1": 73, "symmetry": "A′ (⊥ b)", "relative_intensity": 0, "raman_active": true, "kinetic_energy": "O 91%"}, {"frequency_cm-1": 90, "symmetry": "A′ (⊥ b)", "relative_intensity": 0, "raman_active": true, "kinetic_energy": "O 70%, Mo 30%"}, {"frequency_cm-1": 101, "symmetry": "A″ (∥ b)", "relative_intensity": 0, "raman_active": true, "kinetic_energy": "Mo 72%, O 28%"}, {"frequency_cm-1": 119, "symmetry": "A″ (∥ b)", "relative_intensity": 20, "raman_active": true, "kinetic_energy": "Mo 63%, O 37%"}, {"frequency_cm-1": 134, "symmetry": "A′ (⊥ b)", "relative_intensity": 0, "raman_active": true, "kinetic_energy": "Mo 71%, O 29%"}, {"frequency_cm-1": 187, "symmetry": "A″ (∥ b)", "relative_intensity": 3, "raman_active": true, "kinetic_energy": "O 69%, Mo 31%"}, {"frequency_cm-1": 188, "symmetry": "A″ (∥ b)", "relative_intensity": 5, "raman_active": true, "kinetic_energy": "O 70%, Mo 30%"}, {"frequency_cm-1": 204, "symmetry": "A′ (⊥ b)", "relative_intensity": 0, "raman_active": true, "kinetic_energy": "O 90%"}, {"frequency_cm-1": 212, "symmetry": "A″ (∥ b)", "relative_intensity": 6, "raman_active": true, "kinetic_energy": "O 92%"}, {"frequency_cm-1": 221, "symmetry": "A′ (⊥ b)", "relative_intensity": 0, "raman_active": true, "kinetic_energy": "O 88%"}, {"frequency_cm-1": 234, "symmetry": "A″ (∥ b)", "relative_intensity": 5, "raman_active": true, "kinetic_energy": "O 89%"}, {"frequency_cm-1": 238, "symmetry": "A′ (⊥ b)", "relative_intensity": 9, "raman_active": true, "kinetic_energy": "O 73%, Mo 27%"}, {"frequency_cm-1": 243, "symmetry": "A′ (⊥ b)", "relative_intensity": 16, "raman_active": true, "kinetic_energy": "O 73%, Mo 27%"}, {"frequency_cm-1": 263, "symmetry": "A′ (⊥ b)", "relative_intensity": 0, "raman_active": true, "kinetic_energy": "O 82%, Mo 18%"}, {"frequency_cm-1": 277, "symmetry": "A′ (⊥ b)", "relative_intensity": 0, "raman_active": true, "kinetic_energy": "O 88%"}, {"frequency_cm-1": 285, "symmetry": "A″ (∥ b)", "relative_intensity": 6, "raman_active": true, "kinetic_energy": "O 70%, Mo 30%"}, {"frequency_cm-1": 290, "symmetry": "A′ (⊥ b)", "relative_intensity": 31, "raman_active": true, "kinetic_energy": "O 62%, Mo 38%"}, {"frequency_cm-1": 291, "symmetry": "A″ (∥ b)", "relative_intensity": 2, "raman_active": true, "kinetic_energy": "O 84%, Mo 16%"}, {"frequency_cm-1": 302, "symmetry": "A″ (∥ b)", "relative_intensity": 13, "raman_active": true, "kinetic_energy": "O 79%, Mo 21%"}, {"frequency_cm-1": 304, "symmetry": "A′ (⊥ b)", "relative_intensity": 1, "raman_active": true, "kinetic_energy": "O 65%, Mo 35%"}, {"frequency_cm-1": 318, "symmetry": "A″ (∥ b)", "relative_intensity": 0, "raman_active": true, "kinetic_energy": "O 87%"}, {"frequency_cm-1": 349, "symmetry": "A′ (⊥ b)", "relative_intensity": 2, "raman_active": true, "kinetic_energy": "O 84%, Mo 16%"}, {"frequency_cm-1": 355, "symmetry": "A′ (⊥ b)", "relative_intensity": 1, "raman_active": true, "kinetic_energy": "O 85%, Mo 15%"}, {"frequency_cm-1": 387, "symmetry": "A″ (∥ b)", "relative_intensity": 0, "raman_active": true, "kinetic_energy": "O 76%, Mo 24%"}, {"frequency_cm-1": 388, "symmetry": "A″ (∥ b)", "relative_intensity": 0, "raman_active": true, "kinetic_energy": "O 73%, Mo 27%"}, {"frequency_cm-1": 424, "symmetry": "A′ (⊥ b)", "relative_intensity": 3, "raman_active": true, "kinetic_energy": "O 92%"}, {"frequency_cm-1": 435, "symmetry": "A′ (⊥ b)", "relative_intensity": 2, "raman_active": true, "kinetic_energy": "O 95%"}, {"frequency_cm-1": 436, "symmetry": "A″ (∥ b)", "relative_intensity": 5, "raman_active": true, "kinetic_energy": "O 75%, Mo 25%"}, {"frequency_cm-1": 442, "symmetry": "A″ (∥ b)", "relative_intensity": 0, "raman_active": true, "kinetic_energy": "O 96%"}, {"frequency_cm-1": 454, "symmetry": "A″ (∥ b)", "relative_intensity": 0, "raman_active": true, "kinetic_energy": "O 71%, Mo 29%"}, {"frequency_cm-1": 461, "symmetry": "A″ (∥ b)", "relative_intensity": 1, "raman_active": true, "kinetic_energy": "O 87%"}, {"frequency_cm-1": 596, "symmetry": "A″ (∥ b)", "relative_intensity": 2, "raman_active": true, "kinetic_energy": "O 95%", "motion": "stretches Mo–O"}, {"frequency_cm-1": 601, "symmetry": "A″ (∥ b)", "relative_intensity": 100, "raman_active": true, "kinetic_energy": "O 94%", "motion": "stretches Mo–O"}, {"frequency_cm-1": 641, "symmetry": "A′ (⊥ b)", "relative_intensity": 20, "raman_active": true, "kinetic_energy": "O 95%", "motion": "stretches Mo–O"}, {"frequency_cm-1": 660, "symmetry": "A′ (⊥ b)", "relative_intensity": 70, "raman_active": true, "kinetic_energy": "O 94%", "motion": "stretches Mo–O"}, {"frequency_cm-1": 703, "symmetry": "A′ (⊥ b)", "relative_intensity": 5, "raman_active": true, "kinetic_energy": "O 79%, Mo 21%", "motion": "stretches Mo–O"}, {"frequency_cm-1": 723, "symmetry": "A′ (⊥ b)", "relative_intensity": 0, "raman_active": true, "kinetic_energy": "O 77%, Mo 23%", "motion": "stretches Mo–O"}, {"frequency_cm-1": 886, "symmetry": "A″ (∥ b)", "relative_intensity": 7, "raman_active": true, "kinetic_energy": "O 86%", "motion": "stretches Mo–O"}, {"frequency_cm-1": 896, "symmetry": "A″ (∥ b)", "relative_intensity": 0, "raman_active": true, "kinetic_energy": "O 85%, Mo 15%", "motion": "stretches Mo–O"}, {"frequency_cm-1": 948, "symmetry": "A′ (⊥ b)", "relative_intensity": 21, "raman_active": true, "kinetic_energy": "O 88%", "motion": "stretches Mo–O"}, {"frequency_cm-1": 989, "symmetry": "A″ (∥ b)", "relative_intensity": 1, "raman_active": true, "kinetic_energy": "O 95%", "motion": "stretches Mo–O"}, {"frequency_cm-1": 1006, "symmetry": "A″ (∥ b)", "relative_intensity": 0, "raman_active": true, "kinetic_energy": "O 96%", "motion": "stretches Mo–O"}, {"frequency_cm-1": 1022, "symmetry": "A′ (⊥ b)", "relative_intensity": 0, "raman_active": true, "kinetic_energy": "O 86%", "motion": "stretches Mo–O"}]}, "structure": {"cell": {"a": 8.181, "b": 4.887, "c": 5.328, "beta": 108.12}, "sites": [["Mo", "2a", 0, 0.2286, 0], ["Mo", "2a", 0.5009, 0.2693, 0.7111], ["O", "2a", 0.1972, 0.0832, 0.0931], ["O", "2a", 0.3978, 0.507, 0.939], ["O", "2a", 0.5168, 0.0232, 1.016], ["O", "2a", 0.7051, 0.3889, 0.8134], ["O", "2a", 0.8939, 0.0226, 0.1845], ["O", "2a", 1.023, 0.4658, 0.7001]], "relaxed_in": "r²SCAN+rVV10", "starting_structure": "a calculated one from the Materials Project"}, "ground_state": {"method": "r²SCAN+rVV10", "program": "dft", "energy_above_hull_meV_per_atom": 81, "magnetic_order": "none"}, "notes_on_the_results": {"notes": ["The Born charges, as means over directions and each element's atoms, are 7.06 for Mo and −2.35 for O. A line's dipole needn't follow from the mean Born charges, since their principal values run from 3.72 to 9.13 for Mo and from −7.10 to −0.63 for O.", "In this method a strain lowers the structure's energy, so it is mechanically unstable, and these values are for it undistorted.", "The remaining notes are on the crystal's structure and ground state.", "The crystal's relaxation moved far from the starting structure.", "Started from a learned potential's guess instead, DFT relaxes the crystal into another form, with space group Pc and 12.95 Å³ per atom, which is 64 meV per atom lower.", "The crystal lies 81 meV per atom above another structure of this formula, in space group P2_1/c.", "Another structure of this formula, a measured one (COD 9014987) in space group Pnma, lies 57 meV per atom below the crystal."]}, "run_times": {"this_property": ["r²SCAN+rVV10 finite-difference Γ-point phonons with their ground state (16 atoms, 120 k-points): 8.1 min on 16 vCPUs (Intel Xeon).", "r²SCAN DFPT permittivity and Born charges with their ground state (16 atoms, 120 k-points, further k-points of its own for the field's response): 2.2 min on 16 vCPUs (Intel Xeon).", "Together these used 2.8 vCPU-hours."]}}